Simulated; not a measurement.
{"material": "amorphous Zr₀.₆Ti₀.₄O₂ on monolayer MoS₂", "family": "amorphous insulators on monolayer channels", "design": {"channel": "MoS2", "host": "Zr", "guest": "Ti", "share": 0.4, "nitrogen": 0}, "what": "band alignment of amorphous Zr₀.₆Ti₀.₄O₂ and monolayer MoS₂, as the mean of 16 stacks", "method": "A stack is periodic, with one perfect trigonal prismatic sheet of 12 formula units between the two faces of a film of the insulator. The film was melted and quenched alone by the learned potential PET-MAD, with every mass set to 25 u, and four hydrogens on each face, which extra anions balance (two H₂O in an oxide). Restraints kept it within 21 Å, the anions apart, and each hydrogen on an anion near its face. That potential, with D3's dispersion, laid the sheet on the film and set the stack's height. Then r²SCAN+rVV10 relaxed its atoms for up to about eight steps at Γ, and r²SCAN at one other k-point lined up the sheet and the film's middle by the potentials at their atoms. The insulator's edges are medians over 6 cells of the glass alone, which PET-MAD quenched and r²SCAN relaxed. They are from PBE0 with 1/ε∞ of exact exchange, in one snapshot of PET-MAD's zero-point and 300 K vibrations. The sheet is cut from the 2H crystal, as r²SCAN+rVV10 relaxes that. Its edges are the free sheet's in HSE06, each moved as spin–orbit coupling moves r²SCAN's. The code is our DFT code, but for the crystal, the spin–orbit shifts and the glass's ε∞, which are VASP's. The optical permittivity is from r²SCAN in VASP.", "check_against_measurements": {"summary": "This method failed its check, against 20 barriers for holes by photoemission on MoS₂ and WS₂ of one or more layers. A change of insulator was 1.31 eV off (root mean square), where 0.5 was allowed and predicting no change gives 1.28. The values were 1.0 eV off, and the worst, one each of TiO₂ and ZnO, 2.5 eV. Three changes of channel on silica were 0.95 eV off, against 0.57. Six conduction edges by internal photoemission were from 0.4 eV too low to 1.4 eV too high. These figures are from before hydrogen was tethered to the anions in the melt. The channel's gap, which the barrier for electrons subtracts, is unchecked, as are the density, the permittivity and the bonds.", "properties": {}}, "caveats": ["The barriers rest on the dipoles of the film's faces, which the potential and the assumed amount of hydrogen set, and the standard errors leave that out. The potential feels no long-range field, and nothing keeps a film unpolarised. So a stack's barriers are for the film's middle, between faces whose own can differ by 2 eV. An insulator that is grown on a sheet may meet it quite differently, and its screening of the sheet's gap isn't included.", "A stack has a gap if r²SCAN gives it over 0.3 eV at its one k-point. The others are averaged in, and the mean is unsound if they are the majority.", "By our own rule, a cell is partly crystallised if its cations' strongest Bragg peak is over half a perfect crystal's. Glassy ones have 0.15 to 0.4 of it, and some lie between.", "The hybrid's gaps of these glasses can miss those of real films by about 2 eV either way. Silica's is 9.9 eV against a measured 8.9 (Afanas'ev and Stesmans, 2000).", "The quick quench leaves defects in some films, such as molecules of water, or silicon with under four anions."], "against_photoemission": "This very pair wasn't compared. In the check's ZrO₂ on monolayer MoS₂, the barrier for holes is 1.51 eV below one group's measured value. In the check's ZrO₂ on multilayer MoS₂, the barrier for holes is 0.23 eV above one group's measured value. Those two groups' measurements conflict by about 1.7 eV, once the calculated change with thickness is allowed for. This design may miss by another amount.", "percent_of_stacks_with_a_gap": 100.0, "channel_gap_ev": 2.088, "values": {"electron_barrier_ev": 1.187, "hole_barrier_ev": 1.716, "insulator_gap_ev": 4.991, "density_g_cm3": 4.575, "optical_permittivity": 4.676}, "standard_errors_of_sampling": {"electron_barrier_ev": 0.117, "hole_barrier_ev": 0.099, "insulator_gap_ev": 0.116, "density_g_cm3": 0.095, "optical_permittivity": 0.107}, "standard_deviation_between_stacks_ev": 0.31, "with_the_glass_edges_from": {"r2scan": {"electron_barrier_ev": 0.528, "hole_barrier_ev": 1.031}, "hse06": {"electron_barrier_ev": 1.039, "hole_barrier_ev": 1.715}, "dielectric_dependent_pbe0_at_rest": {"electron_barrier_ev": 1.244, "hole_barrier_ev": 1.858}}, "partly_crystallised_but_counted_with_the_rest": {"stacks": "0 of 16", "cells_of_the_glass": "0 of 6"}, "estimate_for_four_sheets": {"how": "No such stack was calculated. Four free sheets' edges are placed by the potentials at their outermost sheet's atoms, in the monolayer's line-up. They are from a 6×6 k-mesh, which can widen the gap by about 0.1 eV.", "electron_barrier_ev": 1.195, "hole_barrier_ev": 2.256, "channel_gap_ev": 1.541}, "definitions": "The barrier for holes is the channel's valence edge less the insulator's, and that for electrons is the insulator's conduction edge less the channel's. By our own rule, the glass's valence edge passes over one filled level for every 20 anions, which in oxides usually puts it 0.2 to 0.7 eV under the highest, and with nitrogen can put it further. Its conduction edge passes over up to as many empty levels that are spread over fewer than ten atoms.", "run_times": ["r²SCAN and HSE06 on the channel in our DFT code, 2 runs (3 to 12 atoms): 8 to 30 s each on 16 vCPUs (AMD EPYC, Intel Xeon).", "melt, quench and vibrations of the glass with PET-MAD, 6 runs (105 atoms): 2,204 to 2,506 s each on 4 vCPUs (AMD EPYC).", "r²SCAN relaxation of the glass in our DFT code, 6 runs (105 atoms): 229 to 558 s each on 16 vCPUs (AMD EPYC).", "levels of the glass in our DFT code, once with HSE06 and twice with dielectric-dependent PBE0, 6 runs (105 atoms): 241 to 384 s each on 16 vCPUs (AMD EPYC).", "melt and quench of the film with PET-MAD, 16 runs (123 atoms): 2,010 to 2,421 s each on 4 vCPUs (AMD EPYC).", "relaxation of the sheet on the film with PET-MAD and D3, 16 runs (159 atoms): 351 to 677 s each on 4 vCPUs (AMD EPYC, Intel Xeon).", "r²SCAN+rVV10 relaxation of the stack in our DFT code, 16 runs (159 atoms): 66 to 162 s each on 16 vCPUs (AMD EPYC, Intel Xeon)."]}